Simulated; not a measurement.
{"formula": "AlSb", "space_group": "F-43m", "property": "a dopant's or impurity's charge states, levels and formation energy", "of": {"defect": "Re on Al's site"}, "series": ["Guests on Al's site in AlSb (F-43m)", "Re on Al's site in different crystals"], "results": {"r²SCAN+rVV10": {"method": {"name": "r²SCAN+rVV10 supercell at one k-point, searched from several starting structures in PBEsol, corrected for its size, and set against HSE06's band edges, with the energies of the states that are stable or nearly so from a larger supercell of 128 atoms at four k-points", "program": "VASP 6.6.1 for the supercells and the alignment of the band edges, and our DFT code for the host's permittivities, gap in HSE06 and competing phases, with our own scripts for the search, the relaxations and the size correction", "known_error": "As it's run here, against 33 measured levels of 4d and 5d metals on a site (21 in Si or Ge), this method was 0.18 eV off on average, or 14% of the gap (35% at worst), and mostly too high, where guessing mid-gap is 26% off. Any that it didn't find in the gap (5) count as at its edge. That passed our mark. The tests of the method as it's run here weren't blind: the calculation, and our rules for which values count, were refined after results on those cases had been seen, though nothing was fitted to them. Formation energies were checked only for 8 interstitial 3d metals in Si, and were 0.43 eV (16%) from measured ones on average, and mostly too low.", "formation_energies": "They are VASP's, all raised by 0.12 eV, which is our DFT code's difference from it on single points at a charge of 0, each with its own elements. That is because VASP's PAW files here are lighter."}, "values": {"host_band_gap_in_HSE06_eV": 1.76, "stable_charges": [2, 1, 0, -1], "transition_levels": [{"charges": "+2/+1", "above_valence_band_eV": 0.06, "below_conduction_band_eV": 1.7}, {"charges": "+1/0", "above_valence_band_eV": 0.39, "below_conduction_band_eV": 1.36}, {"charges": "0/-1", "above_valence_band_eV": 1.48, "below_conduction_band_eV": 0.28}], "formation_energy_with_fermi_level_at_valence_band_top_eV": {"+2": 3.24, "+1": 3.3, "0": 3.69, "-1": 5.17, "-2": 7.16, "-3": 9.59}, "formation_energy_with_fermi_level_in_mid_gap_eV": 3.69, "growth_for_these_energies": {"favours_the_defect": "most", "chemical_potentials_from_elements_at_0_K_eV": {"Re": -0.21, "Al": -0.48}, "in_equilibrium_with": ["elemental Sb", "solid ReAl from the Materials Project"]}, "unpaired_electrons": {"+2": 2, "+1": null, "0": 0, "-1": 1}, "capture_of_a_carrier": {"check_of_the_relaxation_energy": {"method": "r²SCAN+rVV10 in VASP, on its own structures, corrected for each cell's size", "in_the_first_supercell_at_one_k_point_eV": 0.09, "in_128_atoms_with_four_k_points_eV": 0.05}, "charge_before": 1, "captures": "electron", "zero_phonon_line_eV": 1.36, "relaxation_energy_eV": 0.09, "mean_phonon_energy_meV": null, "huang_rhys_factor": null, "classical_barrier_to_nonradiative_capture_eV": null, "emission_peak_if_radiative_eV": 1.27, "emission_width_at_300_K_eV": 0.16}}, "bader_charges": {"method": "Bader's partition of r²SCAN+rVV10's density in our DFT code, on VASP's structures and spins, in units of e. They are usually much smaller than formal charges.", "by_the_cell's_charge": {"+2": {"guest": 0.12, "atom_that_it_replaces": 1.84, "nearest_neighbours": [{"element": "Sb", "count": 4, "mean_charge": -1.12, "in_the_perfect_crystal": -1.84}]}, "+1": {"guest": 0.07, "atom_that_it_replaces": 1.84, "nearest_neighbours": [{"element": "Sb", "count": 4, "mean_charge": -1.22, "in_the_perfect_crystal": -1.84}]}, "0": {"guest": 0.01, "atom_that_it_replaces": 1.84, "nearest_neighbours": [{"element": "Sb", "count": 4, "mean_charge": -1.31, "in_the_perfect_crystal": -1.84}]}, "−1": {"guest": -0.08, "atom_that_it_replaces": 1.84, "nearest_neighbours": [{"element": "Sb", "count": 4, "mean_charge": -1.38, "in_the_perfect_crystal": -1.84}]}}}, "second_code": {"method": "Our DFT code repeated the stable states in r²SCAN+rVV10 as single points on VASP's structures and spins, with its own PAW files and its own energies of the elements. It then searched each for a lower electronic state, with the spin free and the atoms held. The structures, the band edges, any change in a larger supercell and any hydrogen-like estimate are taken from the first calculation, so those aren't checked.", "levels_above_valence_band": {"(+2/+1)": {"VASP_eV": 0.06, "dft_eV": 0.07, "difference_as_percent_of_the_gap": 0.6}, "(+1/0)": {"VASP_eV": 0.39, "dft_eV": 0.42, "difference_as_percent_of_the_gap": 1.3}, "(0/−1)": {"VASP_eV": 1.48, "dft_eV": 1.48, "difference_as_percent_of_the_gap": 0.2}}, "formation_energy_from_the_elements_in_mid_gap": {"VASP_eV": 3.84, "dft_eV": 3.96, "difference_as_percent": 3.1}, "search_by_charge": {"+2": "It found no state more than 0.05 eV lower.", "+1": "It found no state more than 0.05 eV lower.", "0": "It found no state more than 0.05 eV lower.", "−1": "It found no state more than 0.05 eV lower."}}, "g0w0": {"method": "Our DFT code ran G₀W₀ from r²SCAN, without spin–orbit coupling, on the host's own cell, with a k-mesh of 4×4×4, and on the defect's closed shells, with the supercell's 54 sites and one k-point. A closed shell's quasiparticle gives the level with the atoms held, and our own code corrects that for the cell's size, taking its charge as a point. VASP's energy of the relaxation that follows is added where an electron leaves, and subtracted where one arrives. A level that takes several electrons at once is the mean of its steps. These levels weren't converged in the cell's size or checked against measurements, and a d or f level can depend strongly on the functional from which G₀W₀ starts.", "host's_gap_eV": 1.95, "levels": {"(+1/0)": {"r²SCAN+rVV10's_level_as_percent_of_HSE06's_gap": 22, "G₀W₀'s_level_above_its_valence_band_eV": 0.44, "as_percent_of_its_gap": 22, "steps": [{"from_charge": 0, "to_charge": 1, "G₀W₀'s_level_with_the_atoms_held_eV": 0.36, "r²SCAN+rVV10's_relaxation_energy_eV": 0.06, "change_in_a_larger_supercell_eV": 0.01}]}, "(0/−1)": {"r²SCAN+rVV10's_level_as_percent_of_HSE06's_gap": 84, "G₀W₀'s_level_above_its_valence_band_eV": 1.58, "as_percent_of_its_gap": 81, "steps": [{"from_charge": 0, "to_charge": -1, "G₀W₀'s_level_with_the_atoms_held_eV": 1.55, "r²SCAN+rVV10's_relaxation_energy_eV": 0.17, "change_in_a_larger_supercell_eV": 0.21}]}}}}, "HSE06": {"method": {"name": "HSE06 supercell at one k-point, with the atoms relaxed from where r²SCAN+rVV10 left them after a search in PBEsol, and also from where the other hybrid did, and corrected for its size, with r²SCAN+rVV10's changes of energy in a larger supercell of 128 atoms at four k-points", "program": "Our DFT code, after the semilocal runs in VASP 6.6.1, with our own scripts for the search, the relaxations and the size correction", "known_error": "As it's run here, against 33 measured levels of 4d and 5d metals on a site (21 in Si or Ge), this method was 0.12 eV off on average, or 10% of the gap (32% at worst), and mostly too high, where guessing mid-gap is 26% off. Any that it didn't find in the gap (6) count as at its edge. That passed our mark. The tests of the method as it's run here weren't blind: the calculation, and our rules for which values count, were refined after results on those cases had been seen, though nothing was fitted to them."}, "values": {"host_band_gap_eV": 1.76, "stable_charges": [1, 0, -1], "transition_levels": [{"charges": "+1/0", "above_valence_band_eV": 0.25, "below_conduction_band_eV": 1.5}, {"charges": "0/-1", "above_valence_band_eV": 1.39, "below_conduction_band_eV": 0.37}]}}, "DD-RSH-CAM": {"method": {"name": "DD-RSH-CAM supercell at one k-point, with the atoms relaxed from where r²SCAN+rVV10 left them after a search in PBEsol, and corrected for its size, with r²SCAN+rVV10's changes of energy in a larger supercell of 128 atoms at four k-points", "program": "Our DFT code, after the semilocal runs in VASP 6.6.1, with our own scripts for the search, the relaxations and the size correction", "known_error": "As it's run here, against 31 measured levels of 4d and 5d metals on a site (21 in Si or Ge), this method was 0.17 eV off on average, or 13% of the gap (32% at worst), and mostly too high, where guessing mid-gap is 25% off. Any that it didn't find in the gap (6) count as at its edge. That passed our mark. It gave no value for 2 more. The tests of the method as it's run here weren't blind: the calculation, and our rules for which values count, were refined after results on those cases had been seen, though nothing was fitted to them."}, "values": {"host_band_gap_eV": 1.79, "stable_charges": [1, 0, -1], "transition_levels": [{"charges": "+1/0", "above_valence_band_eV": 0.36, "below_conduction_band_eV": 1.43}, {"charges": "0/-1", "above_valence_band_eV": 1.4, "below_conduction_band_eV": 0.4}]}}}, "formation_energy_from_the_elements_in_mid_gap": {"about": "The guest comes from its element at 0 K, and any atom that it replaces returns to its own, so no compound limits their chemical potentials. The Fermi level is in the middle of HSE06's gap, and each method has its own lowest charge there. The elements have r²SCAN's structures and magnetic orders in each method, but for weak moments and moves worth under 0.05 eV, and any change that r²SCAN found in a larger supercell is added in each. Unless it's noted otherwise, the r²SCAN and rev-vdW-DF2 values are VASP's, shifted by our DFT code's difference from it on single points in r²SCAN. The HSE06 value comes from the same code and supercells as its levels, with no dispersion forces. The rev-vdW-DF2 value comes from single points in VASP on r²SCAN's structures and spins, at each charge within 0.5 eV of the lowest in r²SCAN. HSE06's and rev-vdW-DF2's formation energies haven't been checked against measurements. HSE06's value rests on elemental Re, and a hybrid is poorly suited to a metal with partly filled d bands.", "r²SCAN+rVV10": {"program": "VASP, shifted towards our DFT code", "charge": 0, "energy_eV": 3.96}, "HSE06": {"program": "our DFT code", "charge": 0, "energy_eV": 3.9, "by_charge_with_fermi_level_at_valence_band_top_eV": {"+1": 3.65, "0": 3.9, "−1": 5.29}}, "rev-vdW-DF2": {"program": "VASP, shifted towards our DFT code", "charge": 0, "energy_eV": 3.96}, "agreement": {"on_the_sign": "they agree", "spread_eV": 0.06, "spread_as_percent_of_the_mean_size": 2}}, "explaining_quantities": {"about": "These are for the first supercell, and the charges that came out stable, except those whose energy is only an estimate. Each functional relaxes from the last one's structure, and stops once it's predicted to gain under 8 meV more (16 in r²SCAN, after its first step), so distances may be a few hundredths of an Å off its own minimum, or still the last one's. One k-point can split bonds that should be equal, by as much as 6% for a soft centre in a narrow gap, and so a splitting of that size doesn't show a real distortion. A guest's move off its site may be false too. Orbitals are Kohn–Sham ones at the supercell's one k-point, which misses the band edges, and count from that functional's own valence-band top with no correction for the cell's charge, so they aren't transition levels. The nearest atoms needn't all be bonded.", "host_band_edges_on_r²SCAN+rVV10's_structure_with_the_mean_potentials_aligned": {"r²SCAN+rVV10": {"valence_band_top_eV": 0.0, "conduction_band_bottom_eV": 1.42}, "HSE06": {"valence_band_top_eV": -0.26, "conduction_band_bottom_eV": 1.49}}, "host_static_permittivity_in_r²SCAN_principal_values": [11.5, 11.5, 11.5], "r²SCAN+rVV10": {"moments_and_shares": "within VASP's atomic spheres", "nearest_atoms_of_the_replaced_atom_Å": {"Sb": [2.67, 2.67, 2.67, 2.67]}, "by_charge": {"+2": {"nearest_atoms_Å": {"Sb": [2.62, 2.62, 2.63, 2.63]}, "guest_off_its_site_Å": 0.08, "largest_move_of_a_host_atom_Å": 0.11, "the_cell's_moment_μB": 2, "moment_on_the_guest_μB": 1.65, "highest_filled_orbital": {"eV": -0.27, "percent_on_the_guest": 7}, "lowest_empty_orbital": {"eV": 0.26, "percent_on_the_guest": 77}}, "+1": {"is_settled": false, "nearest_atoms_Å": {"Sb": [2.61, 2.62, 2.62, 2.62]}, "guest_off_its_site_Å": 0.07, "largest_move_of_a_host_atom_Å": 0.1, "the_cell's_moment_μB": 1, "moment_on_the_guest_μB": 0.84, "highest_filled_orbital": {"eV": 0.01, "percent_on_the_guest": 74}, "lowest_empty_orbital": {"eV": 0.37, "percent_on_the_guest": 78}}, "0": {"nearest_atoms_Å": {"Sb": [2.6, 2.6, 2.61, 2.61]}, "guest_off_its_site_Å": 0.03, "largest_move_of_a_host_atom_Å": 0.08, "the_cell's_moment_μB": 0, "highest_filled_orbital": {"eV": 0.16, "percent_on_the_guest": 75}, "lowest_empty_orbital": {"eV": 1.06, "percent_on_the_guest": 64}}, "-1": {"nearest_atoms_Å": {"Sb": [2.59, 2.59, 2.6, 2.61]}, "guest_off_its_site_Å": 0.12, "largest_move_of_a_host_atom_Å": 0.15, "the_cell's_moment_μB": 1, "moment_on_the_guest_μB": 0.56, "highest_filled_orbital": {"eV": 0.75, "percent_on_the_guest": 64}, "lowest_empty_orbital": {"eV": 1.45, "percent_on_the_guest": 64}}}}, "HSE06": {"moments_and_shares": "Hirshfeld's and Voronoi's, in our DFT code", "nearest_atoms_of_the_replaced_atom_Å": {"Sb": [2.67, 2.67, 2.67, 2.67]}, "by_charge": {"+1": {"no_atom_moved_in_this_functional": true, "nearest_atoms_Å": {"Sb": [2.61, 2.62, 2.62, 2.62]}, "guest_off_its_site_Å": 0.07, "largest_move_of_a_host_atom_Å": 0.1, "the_cell's_moment_μB": 1, "moment_on_the_guest_μB": 0.89, "highest_filled_orbital": {"eV": -0.23, "percent_on_the_guest": 38}, "lowest_empty_orbital": {"eV": 0.88, "percent_on_the_guest": 56}}, "0": {"no_atom_moved_in_this_functional": true, "nearest_atoms_Å": {"Sb": [2.6, 2.6, 2.61, 2.61]}, "guest_off_its_site_Å": 0.03, "largest_move_of_a_host_atom_Å": 0.08, "the_cell's_moment_μB": 0, "highest_filled_orbital": {"eV": -0.05, "percent_on_the_guest": 45}, "lowest_empty_orbital": {"eV": 1.46, "percent_on_the_guest": 38}}, "-1": {"nearest_atoms_Å": {"Sb": [2.58, 2.58, 2.59, 2.6]}, "guest_off_its_site_Å": 0.13, "largest_move_of_a_host_atom_Å": 0.16, "the_cell's_moment_μB": 1, "moment_on_the_guest_μB": 0.62, "highest_filled_orbital": {"eV": 0.65, "percent_on_the_guest": 39}, "lowest_empty_orbital": {"eV": 1.82, "percent_on_the_guest": 37}}}}, "DD-RSH-CAM": {"moments_and_shares": "Hirshfeld's and Voronoi's, in our DFT code", "nearest_atoms_of_the_replaced_atom_Å": {"Sb": [2.67, 2.67, 2.67, 2.67]}, "by_charge": {"+1": {"nearest_atoms_Å": {"Sb": [2.66, 2.66, 2.67, 2.67]}, "guest_off_its_site_Å": 0.04, "largest_move_of_a_host_atom_Å": 0.13, "the_cell's_moment_μB": 3, "moment_on_the_guest_μB": 2.67, "highest_filled_orbital": {"eV": -0.19, "percent_on_the_guest": 24}, "lowest_empty_orbital": {"eV": 0.92, "percent_on_the_guest": 31}}, "0": {"nearest_atoms_Å": {"Sb": [2.59, 2.59, 2.6, 2.6]}, "guest_off_its_site_Å": 0.04, "largest_move_of_a_host_atom_Å": 0.09, "the_cell's_moment_μB": 0, "highest_filled_orbital": {"eV": -0.19, "percent_on_the_guest": 32}, "lowest_empty_orbital": {"eV": 1.52, "percent_on_the_guest": 37}}, "-1": {"nearest_atoms_Å": {"Sb": [2.58, 2.58, 2.59, 2.6]}, "guest_off_its_site_Å": 0.13, "largest_move_of_a_host_atom_Å": 0.16, "the_cell's_moment_μB": 1, "moment_on_the_guest_μB": 0.67, "highest_filled_orbital": {"eV": 0.57, "percent_on_the_guest": 36}, "lowest_empty_orbital": {"eV": 1.9, "percent_on_the_guest": 29}}}}}, "structure": {"host": {"relaxed_in": "r²SCAN+rVV10", "relaxed_by": "our DFT code", "cell": {"a": 6.158}, "sites": [["Al", "4a", 0, 0, 0], ["Sb", "4c", 0.25, 0.25, 0.25]], "starting_structure": "a measured one from the Crystallography Open Database"}, "defect_in_r²SCAN+rVV10": {"supercell_vectors_Å": [[9.237, 0.0, -9.237], [0.0, 9.237, -9.237], [9.237, 9.237, 0.0]], "the_16_nearest_atoms_from_the_guest_by_charge_Å": {"+2": [["Sb", 1.48, 1.58, 1.47], ["Sb", -1.47, 1.59, -1.47], ["Sb", -1.54, -1.45, 1.56], ["Sb", 1.57, -1.45, -1.54], ["Al", -0.04, -3.02, -3.11], ["Al", -3.11, -3.02, -0.05], ["Al", 0.06, -3.02, 3.13], ["Al", 3.13, -3.02, 0.07], ["Al", -3.09, 0.06, -3.09], ["Al", 3.1, 0.06, 3.1], ["Al", -3.11, 0.15, 3.12], ["Al", 3.13, 0.15, -3.11], ["Al", 0.06, 3.19, -3.09], ["Al", -3.09, 3.19, 0.07], ["Al", -0.04, 3.19, 3.1], ["Al", 3.1, 3.19, -0.05]], "+1, not settled": [["Sb", -1.53, -1.47, 1.53], ["Sb", 1.48, 1.56, 1.49], ["Sb", -1.47, 1.57, -1.49], ["Sb", 1.55, -1.46, -1.52], ["Al", -0.03, -3.03, -3.1], ["Al", 0.05, -3.03, 3.1], ["Al", -3.1, -3.04, -0.03], ["Al", 3.11, -3.03, 0.04], ["Al", -3.08, 0.06, -3.09], ["Al", 3.09, 0.06, 3.09], ["Al", -3.09, 0.11, 3.1], ["Al", 3.11, 0.11, -3.1], ["Al", -3.07, 3.15, 0.04], ["Al", 3.08, 3.14, -0.03], ["Al", 0.05, 3.16, -3.09], ["Al", -0.03, 3.16, 3.09]], "0": [["Sb", -1.51, -1.49, 1.51], ["Sb", 1.51, -1.49, -1.51], ["Sb", -1.49, 1.53, -1.49], ["Sb", 1.5, 1.53, 1.49], ["Al", -3.08, -3.05, -0.02], ["Al", -0.01, -3.05, -3.09], ["Al", 0.02, -3.05, 3.09], ["Al", 3.09, -3.05, 0.02], ["Al", -3.08, 0.04, -3.08], ["Al", 3.08, 0.05, -3.08], ["Al", -3.08, 0.05, 3.08], ["Al", 3.09, 0.04, 3.08], ["Al", 0.02, 3.11, -3.07], ["Al", -3.07, 3.11, 0.02], ["Al", -0.01, 3.11, 3.07], ["Al", 3.08, 3.11, -0.01]], "-1": [["Sb", -1.48, -1.57, 1.43], ["Sb", 1.43, -1.58, -1.48], ["Sb", -1.57, 1.34, -1.58], ["Sb", 1.56, 1.38, 1.57], ["Al", 3.06, 2.96, 0.01], ["Al", -0.04, 2.94, -3.09], ["Al", -3.09, 2.94, -0.04], ["Al", 0.01, 2.96, 3.07], ["Al", 3.03, -0.12, -3.07], ["Al", -3.08, -0.12, 3.04], ["Al", 3.09, -0.12, 3.1], ["Al", 3.03, -3.16, -0.03], ["Al", -0.03, -3.16, 3.04], ["Al", -3.08, -3.16, -0.01], ["Al", -0.01, -3.16, -3.08], ["Al", -3.13, -0.12, -3.13]]}}}, "notes": {"on all the methods": ["Charges from +4 to −4 were calculated, in a supercell of 54 atoms whose images lie 13.1 Å apart. There, at one mean-value k-point, away from Γ, VASP relaxed 64 defect structures with PBEsol, and then, with r²SCAN+rVV10, the best at each charge that the defect held. A relaxation stops, often at its first step in the second functional, once it is predicted to gain under 4 meV more in the first or 8 meV in the second (16 after its first step), and that gain is counted. One that runs out of steps may have up to 50 meV left. The size correction (after Kumagai and Oba) uses a static permittivity of 11.5. Of the structures in PBEsol, 28 began from random distortions, at charges of +2, +1, 0, −1 and −2. Where PBEsol left other forms near the best there, the lowest few were relaxed in r²SCAN+rVV10 too. That stage found no clearly lower state that is counted.", "Only the nearest neighbours are listed, so longer bonds may be left out.", "Every value leaves out spin–orbit coupling, which in r²SCAN+rVV10 narrows the host's gap by 0.21 eV (14%). It is strong in the 5d shell of Re, so any level or spin that involves that shell is less sure.", "The host was relaxed with its symmetry kept. On a coarser k-mesh that both codes took, VASP's gap with the supercell's PAW files differs from our DFT code's in HSE06 by +0.052 eV (+3.0%), and in DD-RSH-CAM by +0.204 eV (+11.4%). The conduction-band bottom is set by our DFT code's gap, so depths below it from VASP's cells would change by as much against VASP's own.", "DD-RSH-CAM's share of exact exchange comes from the electronic permittivity in r²SCAN, and wasn't made self-consistent. Fitted to the screening in the random-phase approximation on r²SCAN's bands, its inverse range is 1.14 Å⁻¹.", "The search can still miss a lower structure. In 91 settled defects of a random sample, twelve further random starting structures at each charge that they held lowered the least energy at some Fermi level by over 0.1 eV in 11, in r²SCAN's first supercell. The median of those falls was 0.4 eV (17% of the gap), and the largest 1.9 eV. Counting unstable charges too, 27 of 424 states fell by over 0.1 eV. This record's values include no such further random structures.", "To scale any error here, 0.1 eV is 5.7% of this crystal's gap in HSE06. The tests and other runs of ours that the methods' notes cite mostly used earlier builds of the programs."], "on r²SCAN+rVV10": ["Aligned by the mean electrostatic potential, HSE06's valence-band top lies 0.26 eV below r²SCAN+rVV10's, and its conduction-band bottom 0.07 eV above r²SCAN+rVV10's, whose gap is 1.42 eV with the supercell's settings. Unless it is said below, a deep level stays put while those edges move, so its depth changes by that edge's shift.", "With r²SCAN+rVV10, VASP also relaxed the states that are stable or nearly so in a larger supercell, of 128 atoms whose images lie 17.4 Å apart, and corrected them likewise. That changed their energies by −0.03 eV at +2, +0.01 eV at +1, +0.02 eV at 0, +0.23 eV at −1 and +0.30 eV at −2. In that cell they and the perfect crystal were last relaxed with four k-points in place of one, which by itself changed their energies by up to 0.13 eV. The results include those changes, while the structures and the relaxation that follows a capture are the first cell's. Any other charge takes the change of the nearest one that was repeated. Counting from the valence-band top, the first cell alone gave (+2/+1) at 0.02 eV; (+1/0) at 0.38 eV; (0/−1) at 1.27 eV. A still larger cell might move (0/−1) by up to as much again, either way.", "At a charge of +2, with two unpaired electrons and 84% of the atoms' spin on one Re, it has 4 Sb at 2.63 Å, where Al had 4 Sb at 2.67 Å. At a charge of +1, with one unpaired electron and 84% of the atoms' spin on one Re, it has 4 Sb at 2.62 Å, where Al had 4 Sb at 2.67 Å. At a charge of 0, it has 4 Sb at 2.60 Å, where Al had 4 Sb at 2.67 Å. At a charge of −1, with one unpaired electron and 78% of the atoms' spin on one Re, it has 4 Sb at 2.60 Å, where Al had 4 Sb at 2.67 Å.", "At a charge of +1 the defect can capture an electron from the conduction-band bottom, which frees 1.36 eV. The atoms then move, by 1.2 amu^½ Å in mass-weighted distance, and give 0.09 eV to phonons, so the emission peaks at 1.27 eV. They relax too little within the cell for the phonons' energy to be told from noise, but by a classical estimate the band is 0.16 eV wide at half its height at 300 K. As it came, that energy is 32 meV, for a Huang–Rhys factor of 2.9, which is only for information. The two states' parabolas cross 4.4 eV up, which is the classical barrier to capture without light. Any error in HSE06's gap passes into these energies. This isn't the light of a transition within Re's own d or f shells, which wasn't calculated. With so little relaxation the barrier can't be told from noise either. In our tests of an earlier version of this method in GaN, emission peaks were 0.15 to 0.9 eV too low, or 4 to 26% of its gap.", "Where Re has a partly filled d or f shell, its levels are less sure, since r²SCAN misplaces such a shell. The spin isn't settled, since in the first supercell, with three unpaired electrons the charge of +1 lies only about 0.10 eV higher than with one. That near the valence-band top, and at so high a charge, (+2/+1) may not lie in the gap at all, given the error of the correction for the cell's size.", "With the Fermi level at the valence-band top, the formation energy is 12.58 eV at a charge of −4. By these runs that charge is never stable, and in a larger cell the defect may not keep it.", "No formation energy is given at a charge of +4, where the spin that lay lowest in PBEsol had some of its charge in a band, so that the one that was kept may be an excited state.", "The level (+2/+1) lies inside r²SCAN's own valence band, and would leave the gap if it moved with that edge to HSE06's.", "The chemical potentials rest on energies at 0 K in r²SCAN+rVV10, by our DFT code, of the elements, the host and any competing phases, each relaxed within its symmetry and searched for lower magnetic states in small cells. Those phases were picked from lists of known and predicted crystals by earlier calculations and learned potentials' estimates, so one may have been missed. Unmeasured cells that seem to be only the host with a little of the guest weren't counted."], "on HSE06": ["Our DFT code then relaxed the perfect cell and 14 of the defect's structures in HSE06, on the same lattice but without dispersion forces. The perfect cell's atoms hardly moved. The valence-band top is the perfect cell's highest level, moved by HSE06's step from its k-point to the true top, and the gap of 1.8 eV is HSE06's by our DFT code.", "At each structure's end our DFT code searched for a lower electronic state, with the net spin free. The atoms were held in that search, so it can miss a state that is lower only once they have moved. At a charge of −4 the state that counts is that search's, with two unpaired electrons, and lies 0.14 eV below the state with no net spin from which the search began, which is part of its gain on relaxing.", "At a charge of +1 the defect was also relaxed from the structure and spin that it has in DD-RSH-CAM, which gave no clearly lower state that it holds tightly.", "With r²SCAN+rVV10, VASP also relaxed the states that are stable or nearly so in a larger supercell, of 128 atoms whose images lie 17.4 Å apart, and corrected them likewise. That changed their energies by −0.03 eV at +2, +0.01 eV at +1, +0.02 eV at 0, +0.23 eV at −1 and +0.30 eV at −2. In that cell they and the perfect crystal were last relaxed with four k-points in place of one, which by itself changed their energies by up to 0.13 eV. HSE06 wasn't run in that cell, and its energies at those charges are given the same changes. A still larger cell might move a level by up to as much again, either way. Any other charge takes the change of the nearest one that was repeated.", "Counting from the valence-band top, the study from r²SCAN+rVV10's energies, in the same gap, has (+2/+1) at 0.06 eV; (+1/0) at 0.39 eV; (0/−1) at 1.47 eV.", "At a charge of +1, with one unpaired electron and 84% of the atoms' spin on one Re, it has 4 Sb at 2.62 Å, where Al had 4 Sb at 2.67 Å. At a charge of 0, it has 4 Sb at 2.60 Å, where Al had 4 Sb at 2.67 Å. At a charge of −1, with one unpaired electron and 62% of the atoms' spin on one Re, it has 4 Sb at 2.59 Å, where Al had 4 Sb at 2.67 Å.", "In HSE06 some of the charge is in a band at a charge of +4, so that state is left out.", "The defect's own relaxation in HSE06 gained 0.00 eV at +2, 0.00 eV at +1, 0.00 eV at 0, 0.00 eV at −1, 0.00 eV at −2, 0.01 eV at −3 and 0.16 eV at −4.", "The atoms then move, by 3.6 amu^½ Å in mass-weighted distance, and give 0.19 eV to phonons, so the emission peaks at 1.20 eV. By the forces that set off that motion, the phonons' mean energy is 23 meV, and so the Huang–Rhys factor is 8.2. That makes the band 0.16 eV wide at half its height in the cold, and 0.24 eV at 300 K. The two states' parabolas cross 1.9 eV up, which is the classical barrier to capture without light. Any error in HSE06's gap passes into these energies. Stiff modes rule the phonons' mean energy, so the Huang–Rhys factor is a lower bound. This isn't the light of a transition within Re's own d or f shells, which wasn't calculated. This hybrid's light, as it's calculated here, wasn't checked against measurement.", "Where Re has a partly filled d or f shell, its levels are less sure, since its starting structures and spins come from semilocal functionals, and a hybrid too can misplace such a shell."], "on DD-RSH-CAM": ["Our DFT code then relaxed the perfect cell and 13 of the defect's structures in DD-RSH-CAM, on the same lattice but without dispersion forces. The perfect cell's atoms hardly moved. The valence-band top is the perfect cell's highest level, moved by DD-RSH-CAM's step from its k-point to the true top, and the gap of 1.8 eV is DD-RSH-CAM's by our DFT code. DD-RSH-CAM's share of exact exchange falls from 100% at short range to 10% at long range, which is the inverse of the crystal's electronic permittivity, and is half way between at 0.4 Å.", "At each structure's end our DFT code searched for a lower electronic state, with the net spin free. The atoms were held in that search, so it can miss a state that is lower only once they have moved. At a charge of −4 it found a state 0.08 eV lower, with a net moment of 0.0 μB, which isn't counted, since a carrier is in a band or a wide orbital there, which gains too much by exchange with itself in so small a cell.", "With r²SCAN+rVV10, VASP also relaxed the states that are stable or nearly so in a larger supercell, of 128 atoms whose images lie 17.4 Å apart, and corrected them likewise. That changed their energies by −0.03 eV at +2, +0.01 eV at +1, +0.02 eV at 0, +0.23 eV at −1 and +0.30 eV at −2. In that cell they and the perfect crystal were last relaxed with four k-points in place of one, which by itself changed their energies by up to 0.13 eV. DD-RSH-CAM wasn't run in that cell, and its energies at those charges are given the same changes. A still larger cell might move a level by up to as much again, either way. Any other charge takes the change of the nearest one that was repeated.", "As the Fermi level rises through the gap, the defect's charge goes from +1 to 0, then −1. (+1/0) lies 0.36 eV above the valence-band top and 1.43 eV below the conduction-band bottom. (0/−1) lies 1.40 eV above the valence-band top and 0.40 eV below the conduction-band bottom.", "Counting from the valence-band top, the study from r²SCAN+rVV10's energies, in HSE06's gap of 1.8 eV, has (+2/+1) at 0.06 eV; (+1/0) at 0.39 eV; (0/−1) at 1.47 eV. That puts (+2/+1) 1.70 eV, (+1/0) 1.36 eV and (0/−1) 0.28 eV below HSE06's conduction-band bottom.", "At a charge of +1, with three unpaired electrons and 84% of the atoms' spin on one Re, it has 4 Sb at 2.66 Å, where Al had 4 Sb at 2.67 Å. At a charge of 0, it has 4 Sb at 2.59 Å, where Al had 4 Sb at 2.67 Å. At a charge of −1, with one unpaired electron and 65% of the atoms' spin on one Re, it has 4 Sb at 2.59 Å, where Al had 4 Sb at 2.67 Å.", "In DD-RSH-CAM some of the charge is in a band at a charge of +4, so that state is left out.", "The defect's own relaxation in DD-RSH-CAM gained 0.01 eV at +2, 0.01 eV at +1, 0.00 eV at 0, 0.00 eV at −1, 0.01 eV at −2, 0.01 eV at −3 and 0.01 eV at −4.", "At a charge of −1 the defect can capture a hole from the valence-band top, which frees 1.40 eV. By the forces that set off that motion, the phonons' mean energy is 23 meV, and so the Huang–Rhys factor is 8.7. That makes the band 0.16 eV wide at half its height in the cold, and 0.25 eV at 300 K. The two states' parabolas cross 1.8 eV up, which is the classical barrier to capture without light. Any error in DD-RSH-CAM's gap passes into these energies. Stiff modes rule the phonons' mean energy, so the Huang–Rhys factor is a lower bound. This isn't the light of a transition within Re's own d or f shells, which wasn't calculated. This hybrid's light, as it's calculated here, wasn't checked against measurement.", "Where Re has a partly filled d or f shell, its levels are less sure, since its starting structures and spins come from semilocal functionals, and a hybrid too can misplace such a shell."]}, "run_times": ["HSE06 single point, with a search for lower states, in our DFT code (54 atoms): 14 s on one H200.", "HSE06 relaxation, with a search for lower states, in our DFT code (54 atoms): 13 s on one H200.", "HSE06 band edges of the host in our DFT code (2 atoms): 6 s on 16 vCPUs (AMD EPYC).", "HSE06 relaxation, with a search for lower states, in our DFT code, 14 runs (54 atoms): 310 to 2,279 s each on 8 vCPUs (AMD EPYC, Intel Xeon).", "DD-RSH-CAM single point, with a search for lower states, in our DFT code (54 atoms): 16 s on one H200.", "DD-RSH-CAM relaxation, with a search for lower states, in our DFT code (54 atoms): 10 s on one H200.", "DD-RSH-CAM band edges of the host in our DFT code (2 atoms): 7 s on 16 vCPUs (AMD EPYC).", "DD-RSH-CAM relaxation, with a search for lower states, in our DFT code, 13 runs (54 atoms): 577 to 3,212 s each on 8 vCPUs (AMD EPYC, Intel Xeon).", "HSE06 single point, with a search for lower states, in our DFT code (54 atoms): 149 s on 8 vCPUs (AMD EPYC).", "DD-RSH-CAM single point, with a search for lower states, in our DFT code (54 atoms): 162 s on 8 vCPUs (AMD EPYC).", "HSE06 single point of a reference in our DFT code, 2 runs (1 to 2 atoms): 9 to 20 s each on 8 vCPUs (AMD EPYC).", "r²SCAN+rVV10 single point, with a search for lower states, in our DFT code, 5 runs (54 atoms): 52 to 496 s each on 8 vCPUs (AMD EPYC, Intel Xeon).", "r²SCAN+rVV10 single point of a reference in our DFT code, 2 runs (1 to 2 atoms): 4 to 6 s each on 8 vCPUs (AMD EPYC).", "G₀W₀ of the host in our DFT code (2 atoms): 9 s on 16 vCPUs (AMD EPYC).", "G₀W₀ of a doped supercell in our DFT code (54 atoms): 90 s on 16 vCPUs (AMD EPYC)."]}